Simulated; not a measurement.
{"formula": "Cs2SnGeI6", "space_group": "Fm-3m", "property": "refractive index and optical absorption", "method": {"name": "r²SCAN with spin–orbit coupling, by independent particles, with the shift that would give HSE06's gap without the coupling, and without excitons, local fields or phonons", "program": "dft"}, "notes": ["Optical spectrum by independent particles, in the DFT code with r²SCAN and spin–orbit coupling, on the structure that r²SCAN+rVV10 relaxed, without excitons, local fields or phonons. Each transition is smeared by 0.1 eV, which limits how well an onset is placed.", "The remaining notes are on the crystal's structure and ground state.", "The ground state's two gaps alone don't show whether spin–orbit coupling has inverted the bands.", "With spin–orbit coupling a gap in r²SCAN+rVV10 is usually too narrow, unless the bands are inverted, so it needn't be nearer the real one than the gap without."], "caution": "Some of these results are doubtful; see the notes after them.", "values": {"refractive_index_at_589_nm": null, "onset_of_direct_absorption_at_1_per_μm_eV": null}, "structure": {"cell": {"a": 12.025}, "sites": [["Cs", "8c", 0.25, 0.25, 0.25], ["Sn", "4a", 0, 0, 0], ["Ge", "4b", 0.5, 0.5, 0.5], ["I", "24e", 0.2555, 0, 0]], "relaxed_in": "r²SCAN+rVV10", "starting_structure": "a calculated one from the Alexandria database"}, "ground_state": {"method": "r²SCAN+rVV10", "program": "dft", "energy_above_hull_meV_per_atom": 16, "magnetic_order": "none"}, "notes_on_the_results": {"notes": ["Since the unshifted direct gap with the coupling is so narrow, none of the figures in these notes is given as a value.", "Every transition is moved up by 0.23 eV, which without the coupling would make the least direct gap 0.60 eV, as in HSE06. The coupling narrows r²SCAN's least direct gap by 0.30 eV, to 0.07 eV, which the shift makes 0.30 eV. It narrows r²SCAN's band gap by 0.30 eV, and the same change turns the 0.60 eV in HSE06 into 0.30 eV.", "Averaged over polarisations, absorption reaches 1 per μm (10⁴ cm⁻¹) at 0.30 eV, which is at the band gap of 0.30 eV, and 10 per μm at 1.44 eV. At 589 nm (2.10 eV) it is 29 per μm.", "Up to 7 eV, the mean ε₂, smoothed by 0.1 eV, has a peak of 9.1 at 2.5 eV.", "With the ions held, the mean permittivity is 11.79 in the static limit, for a long-wave index of 3.43. At 589 nm the refractive index is 3.07. That photon's energy lies above the direct gap, so the index there is the real part of a complex one, and can change fast with the wavelength. The index doesn't rise from 656 nm to 486, where it is 3.20 and 2.55, so it has no Abbe number.", "Sunlight (AM1.5G) offers 69.0 mA/cm² above the band gap of 0.30 eV, of which a film 500 nm thick on a mirror, with no reflection at its front, absorbs 65.1. With only the radiative loss of a perfect absorber with that gap, the film's efficiency would be 4.7%.", "Without the coupling, by the same functional and shift, absorption would reach 1 per μm at 0.70 eV, which is 0.10 eV above its band gap of 0.60 eV; at 589 nm the absorption would be 29 per μm and the index 2.95; the film's efficiency would be 18.0%.", "The shift exceeds the unshifted direct gap with the coupling, so the strength of the absorption near the edge is uncertain. With the coupling the unshifted direct gap is under 0.15 eV. In this sum one k-point at so narrow a gap stands for its whole cell of the mesh, or is missed, so the absorption near the edge and the permittivity can be out several times over.", "The remaining notes are on the crystal's structure and ground state.", "In r²SCAN+rVV10, a gap as narrow as this crystal's is often half the real one, or less."], "on_the_method": {"known_error": "Our tests don't cover a spectrum that fails its checks."}}, "run_times": {"this_property": ["r²SCAN single point, 2 runs (10 atoms): 10 s (3×3×3 k-mesh) and 14 s (5×5×5 k-mesh) on 4 vCPUs (Intel Xeon).", "r²SCAN single point with band energies, 3 runs (10 atoms, 4×4×4 k-mesh): from 13 s (bands at 2 k-points) to 29 s (bands at 32 k-points) on 4 vCPUs (Intel Xeon), summing to 56 s.", "HSE06 single point (10 atoms, 4×4×4 k-mesh): 23 s on 16 vCPUs (Intel Xeon).", "r²SCAN+SOC single point with band energies (10 atoms, 4×4×4 k-mesh, with a search for the band edges over many further k-points): 20 s on 16 vCPUs (Intel Xeon).", "r²SCAN+SOC ground state and band symmetries (10 atoms, 4×4×4 k-mesh): 1.7 min on 16 vCPUs (Intel Xeon).", "r²SCAN+SOC single point with independent-particle optics (10 atoms, 5×5×5 k-mesh, 20×20×20 k-mesh for the optics, 292 bands): 9.1 min on 16 vCPUs (AMD EPYC).", "r²SCAN single point with independent-particle optics (10 atoms, 5×5×5 k-mesh, 20×20×20 k-mesh for the optics, 146 bands): 1.8 min on 16 vCPUs (Intel Xeon).", "r²SCAN single point with independent-particle optics (10 atoms, 4×4×4 k-mesh, 146 bands, k·p interpolation between the k-points): 82 s on 4 vCPUs (Intel Xeon).", "Together these used 3.7 vCPU-hours."]}}